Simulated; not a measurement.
{"formula": "IrS2", "space_group": "Pnma", "property": "an error bar on a formation energy", "method": {"name": "BEEF-vdW's ensemble, starting from the crystal as relaxed in r²SCAN", "program": "VASP 6.6.1", "settings": {"compare": "elements"}, "run_in": "BEEF-vdW", "as_run": ["Energies in BEEF-vdW, by VASP. Each spread is one standard deviation over its ensemble of functionals, with the structures and densities held.", "The crystal was relaxed again in BEEF-vdW, without spin, as its ground state had no moments, and its volume grew by 2.7%."], "by_quantity": ["formation energy: BEEF-vdW, with its ensemble's spread"], "in_general": "The crystal, its elements and competing phases are relaxed in BEEF-vdW, which has an ensemble of variants (Wellendorff et al., 2012). All variants are GGAs with the same dispersion, so their spread misses shared errors. Of our 124 nonmagnetic compounds, 65% had a measured enthalpy within one spread. BEEF-vdW's formation enthalpies averaged 0.18 eV per atom too shallow for insulators, 0.12 for carbides, nitrides and borides, and about right for intermetallics. VASP gives the energies, their parts, forces and stresses, and ASE makes the ensemble's members from the parts. Our own scripts step the structures to their minima, take differences between phases, and work out the members' spread and shares."}, "notes": ["Energies in BEEF-vdW, by VASP. Each spread is one standard deviation over its ensemble of functionals, with the structures and densities held.", "It wasn't set against any competing phase."], "values": {"formation_energy_in_BEEF-vdW_in_eV_per_atom": -0.362, "spread_of_the_formation_energy_over_BEEF-vdW's_ensemble_in_eV_per_atom": 0.121}, "structure": {"cell": {"a": 19.947, "b": 3.58, "c": 5.655}, "sites": [["Ir", "4c", 0.0773, 0.25, 0.0733], ["Ir", "4c", 0.3039, 0.25, 0.0588], ["S", "4c", 0.1236, 0.25, 0.4531], ["S", "4c", 0.2633, 0.25, 0.6793], ["S", "4c", 0.3591, 0.25, 0.4366], ["S", "4c", 0.4914, 0.25, 0.7232]], "relaxed_in": "r²SCAN", "starting_structure": "a measured one from the Crystallography Open Database"}, "notes_on_the_results": {"notes": ["The crystal was relaxed again in BEEF-vdW, without spin, as its ground state had no moments, and its volume grew by 2.7%.", "Formation energy: −0.362 eV per atom, with a spread of 0.121, from fcc Ir (space group Fm-3m) and orthorhombic S₈ (space group Fddd)."], "on_the_method": {"uncertainty_of_the_calculation": {"formation energy": "0.12 eV per atom"}}}, "run_times": {"this_calculation": ["VASP, BEEF-vdW single point, 3 runs (24 atoms): from 59 s (18 k-points, light settings) to 3.6 min (96 k-points) on 32 vCPUs (AMD EPYC), summing to 6.9 min.", "The learned potential PET-OMat, finite-difference Hessian to precondition DFT's relaxation (24 atoms): 9 s on 4 vCPUs (AMD EPYC).", "VASP, BEEF-vdW relaxation (24 atoms, 24 k-points, 4 steps): 3.9 min on 32 vCPUs (Intel Xeon).", "VASP, BEEF-vdW single point with its error ensemble, 2 runs: 2.4 min (24 atoms, 48 k-points) and 2.8 min (32 atoms, 32 k-points) on 32 vCPUs (AMD EPYC).", "VASP, BEEF-vdW single point with its error ensemble (1 atom, 19×19×19 k-mesh): 21 s on 16 vCPUs (AMD EPYC).", "Together these used 8.6 vCPU-hours."]}}